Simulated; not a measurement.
{"formula": "V6Mo5Si", "space_group": "Immm", "property": "relaxed structure and formation energy", "method": {"name": "r²SCAN", "program": "dft", "known_error": "On alloys and other crystals with few anions or none in our tests, it missed measured formation enthalpies by 0.05 eV per atom and volumes by 1.5% on average. Its competing phases and elements may have used any of our builds. Put on one zero, their energies agreed within 0.13 meV per atom in nine of ten, but about one magnetic run in fifty ended in another state."}, "notes": ["A learned potential took the relaxation's first steps, and DFT finished it. No distortion of lower symmetry was looked for, except any that an order of spins or orbitals brings, so the crystal may be unstable against one.", "The hull is built from a list of measured and predicted phases of these elements, in the same method. Most of those were relaxed by a learned potential and then loosely by DFT, which in a few left the potential's cell as it was.", "In our tests the cohesive energies of 22 transition metals missed by 0.4 eV per atom on average, and a compound carries its elements' errors in proportion.", "The states at the Fermi level are averaged over about 0.1 eV.", "A label such as V1 counts that element's sites, in the structure's order.", "The formation energy is relative to bcc V, bcc Mo and diamond Si.", "Our list of phases has no other structure of this formula, so none was compared."], "structure": {"cell": {"a": 4.278, "b": 6.104, "c": 12.929}, "sites": [["V", "4g", 0, 0.2427, 0], ["V", "8l", 0, 0.2516, 0.3324], ["Mo", "2b", 0, 0.5, 0.5], ["Mo", "4i", 0, 0, 0.1691], ["Mo", "4j", 0.5, 0, 0.3414], ["Si", "2c", 0.5, 0.5, 0]], "relaxed_in": "r²SCAN", "before_relaxation": {"source": "a calculated one from the Alexandria database", "space_group": "Immm", "cell": {"a": 4.301, "b": 6.145, "c": 12.982}, "sites": [["V", "4g", 0, 0.2431, 0], ["V", "8l", 0, 0.2519, 0.3325], ["Mo", "2b", 0, 0.5, 0.5], ["Mo", "4i", 0, 0, 0.1691], ["Mo", "4j", 0.5, 0, 0.3407], ["Si", "2c", 0.5, 0.5, 0]]}}, "values": {"formation_energy_eV_per_atom": -0.209, "energy_above_hull_meV_per_atom": 53, "cohesive_energy_eV_per_atom": 5.28, "band_gap_eV": 0.0, "states_at_fermi_level_per_eV_per_atom": 0.6, "unenhanced_sommerfeld_coefficient_mJ_per_K2_per_mol_of_atoms": 1.43, "density_g_per_cm3": 8.0, "volume_Å3_per_atom": 14.07, "magnetic_order": "none", "dimensions_of_bonding": 3, "is_polar": false, "nearest_neighbours_Å": {"V–Mo": 2.58, "V–Si": 2.65}, "neighbours": {"V1": "6 Mo (2 at 2.58, 2 at 2.60 and 2 at 2.64 Å), 2 Si at 2.65 Å and 6 V (1 at 2.96, 4 at 3.05 and 1 at 3.14 Å)", "V2": "7 Mo at 2.61 to 2.71 Å, 1 Si at 2.66 Å and 6 V at 3.02 to 3.07 Å", "Mo1": "8 V (4 at 2.60 and 4 at 2.65 Å), 2 Si at 3.05 Å and 4 Mo at 3.06 Å", "Mo2": "8 V (2 at 2.61, 4 at 2.62 and 2 at 2.64 Å) and 6 Mo (4 at 3.06 and 2 at 3.09 Å)", "Mo3": "8 V (2 at 2.58, 4 at 2.64 and 2 at 2.71 Å), 2 Si at 2.96 Å and 4 Mo (2 at 3.06 and 2 at 3.09 Å)", "Si": "8 V (4 at 2.65 and 4 at 2.66 Å) and 6 Mo (4 at 2.96 and 2 at 3.05 Å)"}, "lowest_mixture_of_other_formulas": [{"formula": "V4Mo5", "space_group": "C2/m", "share_of_atoms": 0.667, "formation_energy_eV_per_atom": -0.135, "structure_is_from": "OQMD"}, {"formula": "V2MoSi", "space_group": "Ama2", "share_of_atoms": 0.185, "formation_energy_eV_per_atom": -0.521, "structure_is_from": "OQMD"}, {"formula": "V3Si", "space_group": "Pm-3n", "share_of_atoms": 0.148, "formation_energy_eV_per_atom": -0.509, "structure_is_from": "the Materials Project"}], "energy_above_that_mixture_meV_per_atom": 53}, "notes_on_the_results": {"notes": ["No lower state came from starting with parallel or opposed spins."]}, "run_times": {"relaxation_and_ground_state": ["The learned potential PET-OMat, first guess at the structure, which DFT may not use (12 atoms): 13 s on 4 vCPUs (AMD EPYC).", "r²SCAN single point, 8 runs (12 atoms): from 11 s (192 k-points, light settings) to 33 s (192 k-points, spin-polarised, light settings) on 4 vCPUs (AMD EPYC), summing to 2.7 min.", "r²SCAN single point, 3 runs: from 12 s (12 atoms, 540 k-points) to 20 s (24 atoms, 96 k-points, spin-polarised, light settings) on 16 vCPUs (AMD EPYC), summing to 49 s.", "r²SCAN relaxation, 2 runs (12 atoms, 5 steps): 8 s (240 k-points) and 20 s (540 k-points) on 16 vCPUs.", "r²SCAN single point with band energies (12 atoms, 243 k-points, bands at 220 k-points): 15 s on 16 vCPUs (Intel Xeon).", "Together these used 36 vCPU-minutes."]}}